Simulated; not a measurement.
{"series": "On surfaces of ZrF₄, Si(CH₃)₄ hands one CH₃ to a metal atom, and leaves with one of the surface's halogen atoms", "what_changes": "the face or the site", "about": "These values are gathered from the members' own records, and the series may have further members that aren't given here. A pair of members is compared in the methods that have both. The methods disagree on it if two put it in opposite orders, each by more than any stated margin, and it's otherwise too close to tell if one is within that margin. Signs are counted likewise. A percentage is null where the mean size is within the margin. Agreement between methods doesn't show that they're right.", "quantities": [{"quantity": "the barrier from the lowest earlier minimum on the surface to the saddle, in eV", "methods_and_checks": ["A model of a step in thermal atomic layer etching. Materials and reagents are varied systematically, so this pair needn't be a known or workable etch. A star marks what is bound to the surface. Each gas is the one written molecule, though some would condense or form dimers, as those of Al and Ga do strongly. Plane-wave PAW DFT on slabs in the DFT code, with no zero-point terms. A learned potential proposed the structures, r²SCAN+rVV10 converged them, and any other method is a single point on those. This sort missed our check against the temperatures at which chlorosilanes begin to exchange Cl for F on fluoride powders, which tests only an order. Over 14 cases, the path's highest point over the free reagent in r²SCAN+rVV10 put 16 of 22 like pairs (73%) in the measured order, where the mark was 75% and chance gives 50%. No other reagent or sort of surface was tested. Si(CH₃)₄, which doesn't react, lay above SiCl₄ on 5 of the 5 fluorides that have both values, where the mark was 5 of 6. No single step's measured barrier was found. RPBE has no dispersion term, so can put a state that dispersion binds, as it does a large adsorbed molecule, far too high. The methods' agreement is therefore also counted without it. A search with twice the effort and another seed led DFT to a highest saddle or a product over 0.1 eV lower in 8 of 28 repeated cases (by up to 1.19 eV), and to another sort of outcome in 3. On bare oxides alone, it found a lower one in 4 of 7. "], "members": [{"member": "amorphous ZrF₄", "note": "F* + Si(CH₃)₄ → CH₃* + SiF(CH₃)₃. Si goes to a terminal F of the same Zr atom. Its own record lists a doubt.", "r²SCAN+rVV10": 1.56, "HSE06-D3(BJ)": 1.72, "rev-vdW-DF2": 1.64, "RPBE": 2.01, "ωB97M-V": 1.57}, {"member": "β-ZrF₄(-111)", "note": "F* + Si(CH₃)₄ → CH₃* + SiF(CH₃)₃. Si goes to a terminal F of the same Zr atom.", "r²SCAN+rVV10": 1.86, "HSE06-D3(BJ)": 1.98, "rev-vdW-DF2": 1.89, "RPBE": 2.09, "ωB97M-V": 1.89}, {"member": "β-ZrF₄(100)", "note": "F* + Si(CH₃)₄ → CH₃* + SiF(CH₃)₃. Si goes to a terminal F of the same Zr atom. Its own record lists a doubt.", "r²SCAN+rVV10": 1.51, "HSE06-D3(BJ)": 1.56, "rev-vdW-DF2": 1.49, "RPBE": 1.72, "ωB97M-V": 1.48}, {"member": "β-ZrF₄(100) with one added ZrF₄ unit", "note": "F* + Si(CH₃)₄ → CH₃* + SiF(CH₃)₃. Si goes to a terminal F of the same Zr atom. Its starting surface lies 0.1 eV above its lowest form. Its own record lists a doubt. It counts from the gas bound at another site.", "r²SCAN+rVV10": 1.63, "HSE06-D3(BJ)": 1.64, "rev-vdW-DF2": 1.54, "RPBE": 1.53, "ωB97M-V": 1.62}], "agreement": {"margin": 0.03, "all methods but RPBE": {"on_each_member's_sign": {"agree": 4, "disagree": 0}, "on_each_pair's_order": {"agree": 5, "disagree": 1}}, "all methods": {"on_each_member's_sign": {"agree": 4, "disagree": 0}, "on_each_pair's_order": {"agree": 4, "disagree": 2}}, "HSE06-D3(BJ) against r²SCAN+rVV10": {"on_each_member's_sign": {"agree": 4, "disagree": 0}, "on_each_pair's_order": {"agree": 5, "disagree": 1}, "mean_difference": 0.085, "mean_absolute_difference_as_percent_of_the_mean_size": 5.2, "mean_absolute_difference_in_changes_between_members_as_percent_of_their_mean_size": 46.4}, "rev-vdW-DF2 against r²SCAN+rVV10": {"on_each_member's_sign": {"agree": 4, "disagree": 0}, "on_each_pair's_order": {"agree": 5, "disagree": 1}, "mean_difference": 0.0, "mean_absolute_difference_as_percent_of_the_mean_size": 3.4, "mean_absolute_difference_in_changes_between_members_as_percent_of_their_mean_size": 50.0}, "ωB97M-V against r²SCAN+rVV10": {"on_each_member's_sign": {"agree": 4, "disagree": 0}, "on_each_pair's_order": {"agree": 6, "disagree": 0}, "mean_difference": 0.0, "mean_absolute_difference_as_percent_of_the_mean_size": 1.2, "mean_absolute_difference_in_changes_between_members_as_percent_of_their_mean_size": 17.9}, "RPBE against r²SCAN+rVV10": {"on_each_member's_sign": {"agree": 4, "disagree": 0}, "on_each_pair's_order": {"agree": 4, "disagree": 2}, "mean_difference": 0.197, "mean_absolute_difference_as_percent_of_the_mean_size": 15.1, "mean_absolute_difference_in_changes_between_members_as_percent_of_their_mean_size": 149.1}}}, {"quantity": "the largest rise on the whole way from the reactants to the products, any desorption included, in eV", "methods_and_checks": ["A model of a step in thermal atomic layer etching. Materials and reagents are varied systematically, so this pair needn't be a known or workable etch. A star marks what is bound to the surface. Each gas is the one written molecule, though some would condense or form dimers, as those of Al and Ga do strongly. Plane-wave PAW DFT on slabs in the DFT code, with no zero-point terms. A learned potential proposed the structures, r²SCAN+rVV10 converged them, and any other method is a single point on those. This sort missed our check against the temperatures at which chlorosilanes begin to exchange Cl for F on fluoride powders, which tests only an order. Over 14 cases, the path's highest point over the free reagent in r²SCAN+rVV10 put 16 of 22 like pairs (73%) in the measured order, where the mark was 75% and chance gives 50%. No other reagent or sort of surface was tested. Si(CH₃)₄, which doesn't react, lay above SiCl₄ on 5 of the 5 fluorides that have both values, where the mark was 5 of 6. No single step's measured barrier was found. RPBE has no dispersion term, so can put a state that dispersion binds, as it does a large adsorbed molecule, far too high. The methods' agreement is therefore also counted without it. A search with twice the effort and another seed led DFT to a highest saddle or a product over 0.1 eV lower in 8 of 28 repeated cases (by up to 1.19 eV), and to another sort of outcome in 3. On bare oxides alone, it found a lower one in 4 of 7. "], "members": [{"member": "amorphous ZrF₄", "note": "F* + Si(CH₃)₄ → CH₃* + SiF(CH₃)₃. Si goes to a terminal F of the same Zr atom. Its own record lists a doubt.", "r²SCAN+rVV10": 1.56, "HSE06-D3(BJ)": 1.72, "rev-vdW-DF2": 1.64, "RPBE": 2.35, "ωB97M-V": 1.57}, {"member": "β-ZrF₄(-111)", "note": "F* + Si(CH₃)₄ → CH₃* + SiF(CH₃)₃. Si goes to a terminal F of the same Zr atom.", "r²SCAN+rVV10": 1.86, "HSE06-D3(BJ)": 1.98, "rev-vdW-DF2": 1.89, "RPBE": 2.46, "ωB97M-V": 1.89}, {"member": "β-ZrF₄(100)", "note": "F* + Si(CH₃)₄ → CH₃* + SiF(CH₃)₃. Si goes to a terminal F of the same Zr atom. Its own record lists a doubt.", "r²SCAN+rVV10": 1.51, "HSE06-D3(BJ)": 1.56, "rev-vdW-DF2": 1.49, "RPBE": 2.21, "ωB97M-V": 1.48}, {"member": "β-ZrF₄(100) with one added ZrF₄ unit", "note": "F* + Si(CH₃)₄ → CH₃* + SiF(CH₃)₃. Si goes to a terminal F of the same Zr atom. Its starting surface lies 0.1 eV above its lowest form. Its own record lists a doubt. It counts from the gas bound at another site.", "r²SCAN+rVV10": 1.63, "HSE06-D3(BJ)": 1.64, "rev-vdW-DF2": 1.54, "RPBE": 2.1, "ωB97M-V": 1.62}], "agreement": {"margin": 0.03, "all methods but RPBE": {"on_each_member's_sign": {"agree": 4, "disagree": 0}, "on_each_pair's_order": {"agree": 5, "disagree": 1}}, "all methods": {"on_each_member's_sign": {"agree": 4, "disagree": 0}, "on_each_pair's_order": {"agree": 4, "disagree": 2}}, "HSE06-D3(BJ) against r²SCAN+rVV10": {"on_each_member's_sign": {"agree": 4, "disagree": 0}, "on_each_pair's_order": {"agree": 5, "disagree": 1}, "mean_difference": 0.085, "mean_absolute_difference_as_percent_of_the_mean_size": 5.2, "mean_absolute_difference_in_changes_between_members_as_percent_of_their_mean_size": 46.4}, "rev-vdW-DF2 against r²SCAN+rVV10": {"on_each_member's_sign": {"agree": 4, "disagree": 0}, "on_each_pair's_order": {"agree": 5, "disagree": 1}, "mean_difference": 0.0, "mean_absolute_difference_as_percent_of_the_mean_size": 3.4, "mean_absolute_difference_in_changes_between_members_as_percent_of_their_mean_size": 50.0}, "ωB97M-V against r²SCAN+rVV10": {"on_each_member's_sign": {"agree": 4, "disagree": 0}, "on_each_pair's_order": {"agree": 6, "disagree": 0}, "mean_difference": 0.0, "mean_absolute_difference_as_percent_of_the_mean_size": 1.2, "mean_absolute_difference_in_changes_between_members_as_percent_of_their_mean_size": 17.9}, "RPBE against r²SCAN+rVV10": {"on_each_member's_sign": {"agree": 4, "disagree": 0}, "on_each_pair's_order": {"agree": 4, "disagree": 2}, "mean_difference": 0.64, "mean_absolute_difference_as_percent_of_the_mean_size": 39.0, "mean_absolute_difference_in_changes_between_members_as_percent_of_their_mean_size": 94.6}}}, {"quantity": "the saddle's energy from the gas, in eV", "methods_and_checks": ["A model of a step in thermal atomic layer etching. Materials and reagents are varied systematically, so this pair needn't be a known or workable etch. A star marks what is bound to the surface. Each gas is the one written molecule, though some would condense or form dimers, as those of Al and Ga do strongly. Plane-wave PAW DFT on slabs in the DFT code, with no zero-point terms. A learned potential proposed the structures, r²SCAN+rVV10 converged them, and any other method is a single point on those. This sort missed our check against the temperatures at which chlorosilanes begin to exchange Cl for F on fluoride powders, which tests only an order. Over 14 cases, the path's highest point over the free reagent in r²SCAN+rVV10 put 16 of 22 like pairs (73%) in the measured order, where the mark was 75% and chance gives 50%. No other reagent or sort of surface was tested. Si(CH₃)₄, which doesn't react, lay above SiCl₄ on 5 of the 5 fluorides that have both values, where the mark was 5 of 6. No single step's measured barrier was found. RPBE has no dispersion term, so can put a state that dispersion binds, as it does a large adsorbed molecule, far too high. The methods' agreement is therefore also counted without it. A search with twice the effort and another seed led DFT to a highest saddle or a product over 0.1 eV lower in 8 of 28 repeated cases (by up to 1.19 eV), and to another sort of outcome in 3. On bare oxides alone, it found a lower one in 4 of 7. "], "members": [{"member": "amorphous ZrF₄", "note": "F* + Si(CH₃)₄ → CH₃* + SiF(CH₃)₃. Si goes to a terminal F of the same Zr atom. Its own record lists a doubt.", "r²SCAN+rVV10": 1.08, "HSE06-D3(BJ)": 1.18, "rev-vdW-DF2": 1.26, "RPBE": 2.35, "ωB97M-V": 1.08}, {"member": "β-ZrF₄(-111)", "note": "F* + Si(CH₃)₄ → CH₃* + SiF(CH₃)₃. Si goes to a terminal F of the same Zr atom.", "r²SCAN+rVV10": 1.36, "HSE06-D3(BJ)": 1.43, "rev-vdW-DF2": 1.5, "RPBE": 2.46, "ωB97M-V": 1.38}, {"member": "β-ZrF₄(100)", "note": "F* + Si(CH₃)₄ → CH₃* + SiF(CH₃)₃. Si goes to a terminal F of the same Zr atom. Its own record lists a doubt.", "r²SCAN+rVV10": 0.97, "HSE06-D3(BJ)": 1.03, "rev-vdW-DF2": 1.13, "RPBE": 2.21, "ωB97M-V": 0.95}, {"member": "β-ZrF₄(100) with one added ZrF₄ unit", "note": "F* + Si(CH₃)₄ → CH₃* + SiF(CH₃)₃. Si goes to a terminal F of the same Zr atom. Its starting surface lies 0.1 eV above its lowest form. Its own record lists a doubt.", "r²SCAN+rVV10": 1.07, "HSE06-D3(BJ)": 1.08, "rev-vdW-DF2": 1.19, "RPBE": 2.1, "ωB97M-V": 1.09}], "agreement": {"margin": 0.03, "all methods but RPBE": {"on_each_member's_sign": {"agree": 4, "disagree": 0}, "on_each_pair's_order": {"agree": 5, "disagree": 0, "too_close_to_tell": 1}}, "all methods": {"on_each_member's_sign": {"agree": 4, "disagree": 0}, "on_each_pair's_order": {"agree": 4, "disagree": 1, "too_close_to_tell": 1}}, "HSE06-D3(BJ) against r²SCAN+rVV10": {"on_each_member's_sign": {"agree": 4, "disagree": 0}, "on_each_pair's_order": {"agree": 5, "disagree": 0, "too_close_to_tell": 1}, "mean_difference": 0.06, "mean_absolute_difference_as_percent_of_the_mean_size": 5.4, "mean_absolute_difference_in_changes_between_members_as_percent_of_their_mean_size": 23.7}, "rev-vdW-DF2 against r²SCAN+rVV10": {"on_each_member's_sign": {"agree": 4, "disagree": 0}, "on_each_pair's_order": {"agree": 5, "disagree": 0, "too_close_to_tell": 1}, "mean_difference": 0.15, "mean_absolute_difference_as_percent_of_the_mean_size": 13.4, "mean_absolute_difference_in_changes_between_members_as_percent_of_their_mean_size": 16.9}, "ωB97M-V against r²SCAN+rVV10": {"on_each_member's_sign": {"agree": 4, "disagree": 0}, "on_each_pair's_order": {"agree": 5, "disagree": 0, "too_close_to_tell": 1}, "mean_difference": 0.005, "mean_absolute_difference_as_percent_of_the_mean_size": 1.3, "mean_absolute_difference_in_changes_between_members_as_percent_of_their_mean_size": 11.9}, "RPBE against r²SCAN+rVV10": {"on_each_member's_sign": {"agree": 4, "disagree": 0}, "on_each_pair's_order": {"agree": 4, "disagree": 1, "too_close_to_tell": 1}, "mean_difference": 1.16, "mean_absolute_difference_as_percent_of_the_mean_size": 103.6, "mean_absolute_difference_in_changes_between_members_as_percent_of_their_mean_size": 72.9}}}, {"quantity": "the adsorption energy, in eV", "methods_and_checks": ["A model of a step in thermal atomic layer etching. Materials and reagents are varied systematically, so this pair needn't be a known or workable etch. A star marks what is bound to the surface. Each gas is the one written molecule, though some would condense or form dimers, as those of Al and Ga do strongly. Plane-wave PAW DFT on slabs in the DFT code, with no zero-point terms. A learned potential proposed the structures, r²SCAN+rVV10 converged them, and any other method is a single point on those. This sort missed our check against the temperatures at which chlorosilanes begin to exchange Cl for F on fluoride powders, which tests only an order. Over 14 cases, the path's highest point over the free reagent in r²SCAN+rVV10 put 16 of 22 like pairs (73%) in the measured order, where the mark was 75% and chance gives 50%. No other reagent or sort of surface was tested. Si(CH₃)₄, which doesn't react, lay above SiCl₄ on 5 of the 5 fluorides that have both values, where the mark was 5 of 6. No single step's measured barrier was found. RPBE has no dispersion term, so can put a state that dispersion binds, as it does a large adsorbed molecule, far too high. The methods' agreement is therefore also counted without it. A search with twice the effort and another seed led DFT to a highest saddle or a product over 0.1 eV lower in 8 of 28 repeated cases (by up to 1.19 eV), and to another sort of outcome in 3. On bare oxides alone, it found a lower one in 4 of 7. "], "members": [{"member": "amorphous ZrF₄", "note": "F* + Si(CH₃)₄ → CH₃* + SiF(CH₃)₃. Its own record lists a doubt.", "r²SCAN+rVV10": -0.48, "HSE06-D3(BJ)": -0.55, "rev-vdW-DF2": -0.38, "RPBE": 0.34, "ωB97M-V": -0.5}, {"member": "β-ZrF₄(-111)", "note": "F* + Si(CH₃)₄ → CH₃* + SiF(CH₃)₃.", "r²SCAN+rVV10": -0.5, "HSE06-D3(BJ)": -0.55, "rev-vdW-DF2": -0.39, "RPBE": 0.37, "ωB97M-V": -0.5}, {"member": "β-ZrF₄(100)", "note": "F* + Si(CH₃)₄ → CH₃* + SiF(CH₃)₃. Its own record lists a doubt.", "r²SCAN+rVV10": -0.54, "HSE06-D3(BJ)": -0.53, "rev-vdW-DF2": -0.36, "RPBE": 0.49, "ωB97M-V": -0.53}, {"member": "β-ZrF₄(100) with one added ZrF₄ unit", "note": "F* + Si(CH₃)₄ → CH₃* + SiF(CH₃)₃. Its starting surface lies 0.1 eV above its lowest form. Its own record lists a doubt.", "r²SCAN+rVV10": -0.56, "HSE06-D3(BJ)": -0.55, "rev-vdW-DF2": -0.35, "RPBE": 0.58, "ωB97M-V": -0.54}], "agreement": {"margin": 0.03, "all methods but RPBE": {"on_each_member's_sign": {"agree": 4, "disagree": 0}, "on_each_pair's_order": {"agree": 0, "disagree": 1, "too_close_to_tell": 5}}, "all methods": {"on_each_member's_sign": {"agree": 0, "disagree": 4}, "on_each_pair's_order": {"agree": 0, "disagree": 4, "too_close_to_tell": 2}}, "HSE06-D3(BJ) against r²SCAN+rVV10": {"on_each_member's_sign": {"agree": 4, "disagree": 0}, "on_each_pair's_order": {"agree": 0, "disagree": 0, "too_close_to_tell": 6}, "mean_difference": -0.025, "mean_absolute_difference_as_percent_of_the_mean_size": 6.7, "mean_absolute_difference_in_changes_between_members_as_percent_of_their_mean_size": 107.1}, "rev-vdW-DF2 against r²SCAN+rVV10": {"on_each_member's_sign": {"agree": 4, "disagree": 0}, "on_each_pair's_order": {"agree": 0, "disagree": 1, "too_close_to_tell": 5}, "mean_difference": 0.15, "mean_absolute_difference_as_percent_of_the_mean_size": 28.8, "mean_absolute_difference_in_changes_between_members_as_percent_of_their_mean_size": 142.9}, "ωB97M-V against r²SCAN+rVV10": {"on_each_member's_sign": {"agree": 4, "disagree": 0}, "on_each_pair's_order": {"agree": 2, "disagree": 0, "too_close_to_tell": 4}, "mean_difference": 0.0025, "mean_absolute_difference_as_percent_of_the_mean_size": 2.4, "mean_absolute_difference_in_changes_between_members_as_percent_of_their_mean_size": 46.4}, "RPBE against r²SCAN+rVV10": {"on_each_member's_sign": {"agree": 0, "disagree": 4}, "on_each_pair's_order": {"agree": 0, "disagree": 4, "too_close_to_tell": 2}, "mean_difference": 0.965, "mean_absolute_difference_as_percent_of_the_mean_size": 185.6, "mean_absolute_difference_in_changes_between_members_as_percent_of_their_mean_size": 400.0}}}, {"quantity": "the reaction energy, in eV", "methods_and_checks": ["A model of a step in thermal atomic layer etching. Materials and reagents are varied systematically, so this pair needn't be a known or workable etch. A star marks what is bound to the surface. Each gas is the one written molecule, though some would condense or form dimers, as those of Al and Ga do strongly. Plane-wave PAW DFT on slabs in the DFT code, with no zero-point terms. A learned potential proposed the structures, r²SCAN+rVV10 converged them, and any other method is a single point on those. This sort missed our check against the temperatures at which chlorosilanes begin to exchange Cl for F on fluoride powders, which tests only an order. Over 14 cases, the path's highest point over the free reagent in r²SCAN+rVV10 put 16 of 22 like pairs (73%) in the measured order, where the mark was 75% and chance gives 50%. No other reagent or sort of surface was tested. Si(CH₃)₄, which doesn't react, lay above SiCl₄ on 5 of the 5 fluorides that have both values, where the mark was 5 of 6. No single step's measured barrier was found. RPBE has no dispersion term, so can put a state that dispersion binds, as it does a large adsorbed molecule, far too high. The methods' agreement is therefore also counted without it. A search with twice the effort and another seed led DFT to a highest saddle or a product over 0.1 eV lower in 8 of 28 repeated cases (by up to 1.19 eV), and to another sort of outcome in 3. On bare oxides alone, it found a lower one in 4 of 7. "], "members": [{"member": "amorphous ZrF₄", "note": "F* + Si(CH₃)₄ → CH₃* + SiF(CH₃)₃. Its own record lists a doubt.", "r²SCAN+rVV10": 0.8, "HSE06-D3(BJ)": 0.79, "rev-vdW-DF2": 0.85, "RPBE": 0.86, "ωB97M-V": 0.78}, {"member": "β-ZrF₄(-111)", "note": "F* + Si(CH₃)₄ → CH₃* + SiF(CH₃)₃.", "r²SCAN+rVV10": 0.8, "HSE06-D3(BJ)": 0.82, "rev-vdW-DF2": 0.87, "RPBE": 0.95, "ωB97M-V": 0.8}, {"member": "β-ZrF₄(100)", "note": "F* + Si(CH₃)₄ → CH₃* + SiF(CH₃)₃. Its own record lists a doubt.", "r²SCAN+rVV10": 0.72, "HSE06-D3(BJ)": 0.71, "rev-vdW-DF2": 0.8, "RPBE": 0.93, "ωB97M-V": 0.72}, {"member": "β-ZrF₄(100) with one added ZrF₄ unit", "note": "F* + Si(CH₃)₄ → CH₃* + SiF(CH₃)₃. The surfaces before and after are each in the lowest form that was found with the ligand on that atom, and not the path's own. Any moves count from a rebuilt surface, 0.06 eV below the prepared one in r²SCAN+rVV10, in which the Zr atom has 6 F as neighbours. r²SCAN+rVV10 chose those forms, and in rev-vdW-DF2, RPBE and HSE06-D3(BJ) the path's own starting surface is lower. Its own record lists a doubt.", "r²SCAN+rVV10": 0.77, "rev-vdW-DF2": 0.65, "RPBE": 0.15, "HSE06-D3(BJ)": 0.59, "ωB97M-V": 0.81}], "agreement": {"margin": 0.03, "all methods but RPBE": {"on_each_member's_sign": {"agree": 4, "disagree": 0}, "on_each_pair's_order": {"agree": 2, "disagree": 1, "too_close_to_tell": 3}}, "all methods": {"on_each_member's_sign": {"agree": 4, "disagree": 0}, "on_each_pair's_order": {"agree": 0, "disagree": 2, "too_close_to_tell": 4}}, "HSE06-D3(BJ) against r²SCAN+rVV10": {"on_each_member's_sign": {"agree": 4, "disagree": 0}, "on_each_pair's_order": {"agree": 2, "disagree": 1, "too_close_to_tell": 3}, "mean_difference": -0.045, "mean_absolute_difference_as_percent_of_the_mean_size": 7.1, "mean_absolute_difference_in_changes_between_members_as_percent_of_their_mean_size": 222.2}, "rev-vdW-DF2 against r²SCAN+rVV10": {"on_each_member's_sign": {"agree": 4, "disagree": 0}, "on_each_pair's_order": {"agree": 2, "disagree": 1, "too_close_to_tell": 3}, "mean_difference": 0.02, "mean_absolute_difference_as_percent_of_the_mean_size": 10.4, "mean_absolute_difference_in_changes_between_members_as_percent_of_their_mean_size": 229.6}, "ωB97M-V against r²SCAN+rVV10": {"on_each_member's_sign": {"agree": 4, "disagree": 0}, "on_each_pair's_order": {"agree": 3, "disagree": 0, "too_close_to_tell": 3}, "mean_difference": 0.005, "mean_absolute_difference_as_percent_of_the_mean_size": 1.9, "mean_absolute_difference_in_changes_between_members_as_percent_of_their_mean_size": 66.7}, "RPBE against r²SCAN+rVV10": {"on_each_member's_sign": {"agree": 4, "disagree": 0}, "on_each_pair's_order": {"agree": 0, "disagree": 2, "too_close_to_tell": 4}, "mean_difference": -0.05, "mean_absolute_difference_as_percent_of_the_mean_size": 33.7, "mean_absolute_difference_in_changes_between_members_as_percent_of_their_mean_size": 955.6}}}]}